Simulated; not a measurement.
{"formula": "CoSb2F8", "space_group": "C2/m", "property": "phonon spectrum", "method": {"name": "harmonic phonons by finite displacements in r²SCAN+U+rVV10", "program": "Our DFT code for the forces and phonopy 4.13 for the dynamical matrices, with our own scripts for the force constants, their interpolation and the sums", "known_error": "In our tests of r²SCAN, 11 of 136 crystals with a measured structure had an imaginary mode, and in 7 crystals whose lowest mode was at 20i to 73i cm⁻¹, VASP's lay within 9 cm⁻¹ of it. Those tests had phonopy's usual interpolation, and not this one, which hasn't been tested against measurement. It's least sure for the softest sound waves, which it can make too stiff or too soft, above all in layers, chains or molecules."}, "notes": ["The force constants are from frozen waves at 6 distinct wavevectors, on a superlattice that is at least 9 Å across.", "The LO–TO splitting is from Born charges and ε∞ found by perturbation theory in our DFT code with PBEsol+U, on the crystal as relaxed in PBEsol+U, with a U of 3.32 eV on Co, so the longitudinal modes and the highest frequency are less sure than the rest.", "The optical frequencies at Γ are without the shift of the longitudinal modes.", "The zone's boundary is listed only where a wave doubles the cell.", "A negative frequency is an imaginary one.", "Wavevectors q are in the reciprocal axes of the conventional cell.", "The values leave out spin–orbit coupling.", "The remaining notes are on the crystal's structure and ground state.", "In our tests on five chlorides and bromides, the gap in r²SCAN with a U was up to 1.5 eV too narrow. We have tested no fluoride, whose gap may be several eV too narrow.", "r²SCAN+U+rVV10 can choose the wrong magnetic order, or give one to a crystal that really has none."], "caution": "Some of these results are doubtful; see the notes after them.", "structure": {"cell": {"a": 14.966, "b": 5.107, "c": 4.907, "beta": 102.97}, "sites": [["Co", "2a", 0, 0, 0], ["Sb", "4i", 0.1806, 0, 0.7456], ["F", "4i", 0.0762, 0, 0.3829], ["F", "4i", 0.2449, 0, 0.169], ["F", "8j", 0.0957, 0.242, 0.8735]], "relaxed_in": "r²SCAN+U+rVV10 (U = 2.3 eV on Co)", "starting_structure": "a calculated one from the Alexandria database"}, "values": {"has_imaginary_modes": true, "most_imaginary_frequency_cm-1": -69, "most_imaginary_at": "q = (1, 0, 1/2)", "highest_frequency_cm-1": 602, "optical_frequencies_at_gamma_cm-1": [-65, -17, 82, 87, 108, 112, 130, 132, 142, 154, 183, 206, 210, 212, 240, 251, 257, 285, 287, 299, 313, 332, 373, 392, 463, 476, 481, 484, 555, 587], "highest_longitudinal_frequency_at_gamma_cm-1": 602, "frequencies_at_zone_boundary_cm-1": {"q = (1, 0, 1/2)": [-69, -55, 24, 41, 77, 81, 88, 110, 111, 114, 120, 142, 161, 196, 211, 219, 219, 230, 239, 280, 280, 285, 316, 331, 359, 391, 436, 461, 476, 490, 520, 553, 584], "q = (0, 0, 1/2)": [-53, -50, -32, 24, 62, 69, 98, 101, 110, 117, 132, 144, 156, 198, 207, 214, 230, 231, 243, 267, 285, 288, 325, 348, 361, 395, 414, 462, 474, 492, 527, 563, 576], "q = (1, 0, 0)": [-53, 18, 44, 47, 49, 59, 89, 103, 108, 124, 124, 137, 150, 182, 194, 227, 236, 238, 252, 268, 285, 286, 297, 328, 353, 391, 407, 461, 478, 480, 501, 593, 597], "q = (1/2, 1/2, 1/2)": [-31, -6, 56, 69, 73, 86, 90, 115, 120, 139, 144, 149, 152, 196, 204, 219, 234, 236, 258, 275, 284, 312, 321, 328, 349, 380, 395, 476, 493, 511, 512, 546, 548], "q = (1/2, 1/2, 0)": [23, 37, 54, 61, 66, 94, 103, 112, 115, 137, 140, 154, 158, 181, 209, 222, 228, 248, 262, 276, 277, 295, 310, 326, 330, 359, 372, 468, 477, 493, 518, 550, 564]}, "dispersion_cm-1": {"(ζ, 0, 0)": {"ζ = 0": [-65, -17, 0, 0, 0, 82, 87, 108, 112, 130, 133, 142, 154, 205, 206, 210, 212, 240, 252, 266, 285, 289, 299, 313, 373, 387, 406, 463, 476, 481, 500, 587, 601], "ζ = 1/2*": [-59, 12, 20, 30, 37, 68, 97, 100, 115, 121, 135, 136, 152, 188, 200, 222, 226, 239, 252, 268, 285, 287, 298, 319, 363, 390, 406, 462, 477, 480, 500, 589, 600], "ζ = 1": [-53, 18, 44, 47, 49, 59, 89, 103, 108, 124, 124, 137, 150, 182, 194, 227, 236, 238, 252, 268, 285, 286, 297, 328, 353, 391, 407, 461, 478, 480, 501, 593, 597]}, "(0, ζ, 0)": {"ζ = 0": [-65, 0, 0, 0, 48, 87, 98, 108, 112, 130, 132, 154, 183, 195, 206, 210, 217, 240, 251, 257, 287, 295, 299, 313, 332, 373, 392, 463, 481, 484, 506, 555, 587], "ζ = 1/2*": [23, 38, 54, 60, 66, 95, 99, 116, 120, 136, 139, 141, 174, 175, 214, 214, 234, 248, 261, 267, 286, 292, 310, 326, 331, 358, 372, 468, 477, 493, 519, 547, 565], "ζ = 1": [-53, 18, 44, 47, 49, 59, 89, 103, 108, 124, 124, 137, 150, 182, 194, 227, 236, 238, 252, 268, 285, 286, 297, 328, 353, 391, 407, 461, 478, 480, 501, 593, 597]}, "(0, 0, ζ)": {"ζ = 0": [-65, -17, 0, 0, 0, 82, 87, 108, 112, 130, 138, 142, 154, 183, 206, 210, 212, 240, 251, 269, 285, 296, 299, 313, 354, 373, 444, 463, 476, 481, 553, 570, 587], "ζ = 1/4*": [-62, -29, -15, 36, 50, 75, 96, 98, 113, 125, 126, 135, 160, 190, 206, 211, 223, 241, 245, 265, 285, 291, 316, 341, 350, 374, 432, 463, 475, 484, 545, 566, 580], "ζ = 1/2": [-53, -50, -32, 24, 62, 69, 98, 101, 110, 117, 132, 144, 156, 198, 207, 214, 230, 231, 243, 267, 285, 288, 325, 348, 361, 395, 414, 462, 474, 492, 527, 563, 576]}}, "density_of_states": {"bin_width_cm-1": 40, "percent_of_modes": [5, 9, 10, 12, 4, 10, 8, 8, 7, 4, 2, 5, 6, 3, 3], "percent_imaginary": 3.3}, "mean_frequency_cm-1": null, "zero_point_energy_meV_per_atom": null, "vibrational_entropy_J_per_K_mol_atoms": null, "isochoric_heat_capacity_J_per_K_mol_atoms": null}, "ground_state": {"method": "r²SCAN+U+rVV10", "program": "our DFT code", "energy_above_hull_meV_per_atom": 108, "magnetic_order": "ferromagnetic", "kind_of_order_is_decided_in_this_method": false}, "notes_on_the_results": {"notes": ["For the interpolation, each force constant, apart from the dipoles' part, which is summed by Ewald's method, is shared among its pair's periodic images, with weights that fall as the seventh power of their distance, and the shares are then adjusted to meet Born and Huang's conditions of rotational invariance and zero stress. That leaves the modes at the superlattice's own wavevectors as they were calculated.", "There are imaginary modes at 5 of the 6 wavevectors that were calculated. The lowest calculated mode is 69i cm⁻¹ at q = (1, 0, 1/2). It has 100% of its kinetic energy on F. F moves furthest. So the crystal would distort at 0 K, unless zero-point motion prevents it. Heat can make such a structure stable, which harmonic phonons can't show.", "The sums over the modes don't count as values, since they need every mode to be real. With every imaginary mode, which is 3.3% of all, taken as a real one of the same size, the sums over the zone give a mean frequency of 249 cm⁻¹, a zero-point energy of 46.3 meV per atom, and at 298 K an entropy of 29.5 and a heat capacity of 21.5 J/(K·mol of atoms). The lowest gap in the spectrum runs from 449 to 461 cm⁻¹.", "The forces are those of its calculated ferromagnetic order at 0 K.", "The dispersion's lines are in the reciprocal axes of the conventional cell, and run from Γ up to the wave that doubles the primitive cell. A point with * is interpolated, which is least sure for the lowest branches, and can make a real mode imaginary, or an imaginary one real. At ζ = 0 the longitudinal modes have their shift for that direction. On a superlattice under 10 Å across, a low mode with * can be off by half or more, as one was in our test of HfVGe.", "The remaining notes are on the crystal's structure and ground state.", "The magnetic order is undecided, since the lowest states are too close to rank with confidence.", "The gap depends on the order: in r²SCAN+U+rVV10 and on the same k-points, another state, with opposed spins and no net moment, has a gap that is 0.15 eV wider."]}, "run_times": {"this_property": ["Our DFT code, r²SCAN+U+rVV10 single point (11 atoms, 72 k-points, spin-polarised): 19 s on 4 vCPUs (AMD EPYC).", "Our DFT code, r²SCAN+U+rVV10 single point, 91 runs (spin-polarised): from 9 s (11 atoms, 72 k-points) to 73 s (22 atoms, 36 k-points) on 16 vCPUs, summing to 41 min.", "Our DFT code, PBEsol+U single point, 4 runs (11 atoms, spin-polarised): from 8 s (24 k-points, light settings) to 14 s (60 k-points) on 4 vCPUs (Intel Xeon), summing to 43 s.", "Our DFT code, PBEsol+U search for the lowest filling of the orbitals, 2 runs (11 atoms, 15 k-points, spin-polarised, light settings): 8 to 55 s each on 4 vCPUs (Intel Xeon).", "Our DFT code, PBEsol+U relaxation, 2 runs (11 atoms, spin-polarised): 12 s (192 k-points, 2 steps) and 13 s (60 k-points, 10 steps) on 16 vCPUs (AMD EPYC).", "Our DFT code, PBEsol+U single point with band energies, 3 runs (11 atoms, 192 k-points, spin-polarised): from 9 s (bands at 26 k-points) to 12 s (bands at 107 k-points) on 16 vCPUs (AMD EPYC), summing to 31 s.", "Our DFT code, PBEsol+U DFPT permittivity and Born charges with their ground state (11 atoms, 60 k-points, further k-points of its own for the field's response, spin-polarised): 50 s on 16 vCPUs (AMD EPYC).", "phonopy, phonon spectrum and thermal properties from given force constants (11 atoms): 5 s on 4 vCPUs (AMD EPYC).", "phonopy, phonon spectrum and thermal properties from given force constants (11 atoms): 34 s on 1 vCPU (Intel Xeon).", "phonopy, phonon density of states from given force constants (11 atoms): 13 s on 1 vCPU (Intel Xeon).", "phonopy, phonon dispersion from given force constants (11 atoms): 1 s on 1 vCPU (Intel Xeon).", "Together these used 12 vCPU-hours."]}}